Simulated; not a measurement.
{"formula": "Cs3Li2NpBr9", "space_group": "P-3m1", "property": "band gap", "method": {"name": "HSE06, without phonons or spin–orbit coupling", "program": "dft", "known_error": "We have no test on such magnets, and in our tests on four magnetic dioxides of actinides HSE06 missed the measured gap by 0.3 eV on average."}, "notes": ["Whether the gap is direct is judged in the zone of the magnetic cell, which is twice as large as the crystal's primitive cell and folds its bands.", "Spin–orbit coupling, which is left out, splits a partly filled f shell, and may change this gap markedly.", "The remaining notes are on the crystal's structure and ground state.", "A partly filled 5f shell has several states in r²SCAN, and a calculation can end in one that is up to 0.1 eV per atom above the lowest, with another gap and another ranking of the magnetic orders.", "The ground state's moments on neptunium are the spins alone, without the orbital moments that spin–orbit coupling brings. The real moments on neptunium, and their order, may be quite different, or they may vanish.", "r²SCAN puts the filled 5f levels of neptunium too high and the empty ones too low, so the real gap may be much wider than r²SCAN's, as it was by 1.5 to 2 eV in our tests of three dioxides.", "r²SCAN+rVV10 can choose the wrong magnetic order, or give one to a crystal that really has none."], "caution": "The crystal's structure or ground state is in some doubt; see the notes after the results.", "structure": {"cell": {"a": 7.749, "c": 9.589}, "sites": [["Cs", "1a", 0, 0, 0], ["Cs", "2d", "1/3", "2/3", 0.3077], ["Li", "2d", "1/3", "2/3", 0.8903], ["Np", "1b", 0, 0, 0.5], ["Br", "3e", 0.5, 0, 0], ["Br", "6i", 0.1684, 0.8316, 0.6641]], "relaxed_in": "r²SCAN+rVV10", "starting_structure": "a calculated one from the Alexandria database"}, "values": {"band_gap_eV": 2.39, "gap_type": "indirect", "least_direct_gap_eV": 2.44, "band_gap_with_spin_orbit_eV": null}, "ground_state": {"method": "r²SCAN+rVV10", "program": "dft", "energy_above_hull_meV_per_atom": 17, "band_gap_eV": 1.41, "band_gap_with_spin_orbit_eV": 1.32, "magnetic_order": "antiferromagnetic", "kind_of_order_is_decided_in_this_method": false}, "notes_on_the_results": {"notes": ["HSE06 with spin–orbit coupling isn't set up here for magnets. The change that the coupling makes in r²SCAN+rVV10 would leave a gap of 2.30 eV, but what it does to this partly filled shell there needn't hold in HSE06.", "The remaining notes are on the crystal's structure and ground state.", "The magnetic order is undecided, since the lowest states are too close to rank with confidence."]}, "run_times": {"this_property": ["HSE06 single point with band energies, 2 runs (30 atoms, 9 k-points, bands at 6 k-points, spin-polarised): 7.6 to 17 min each on 32 vCPUs.", "PBEsol+U single point, 2 runs (30 atoms, 4 k-points, spin-polarised): 29 to 59 s each on 4 vCPUs (Intel Xeon).", "PBEsol+U single point (30 atoms, 4 k-points, spin-polarised): 79 s on 16 vCPUs (Intel Xeon).", "PBEsol+U search for the lowest filling of the orbitals (30 atoms, 4 k-points, spin-polarised, light settings): 6.9 min on 4 vCPUs (Intel Xeon).", "Together these used 14 vCPU-hours."]}}